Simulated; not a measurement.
{"formula": "ZrCrAl6", "space_group": "P4/mmm", "property": "magnetic moments under pressure", "method": {"name": "r²SCAN, from cells of slightly less and more volume with the shape and atoms relaxed, at 0 K", "program": "dft", "known_error": "In our tests of r²SCAN on three strongly magnetic metals, the net moment's fall with pressure was within 12% of the measured one in two of them, but three times too small in YFe₂, and in 29 crystals whose d ln m/d ln V was 1 or more, another meta-GGA found no magnetic order in half, and typically differed by a factor of two in the rest."}, "notes": ["The remaining notes are on the crystal's structure and ground state.", "r²SCAN puts the magnetic metals Cr, Fe and Co too low in energy beside many of their compounds, so one that has been made can seem unstable, most of all where that element is among its competing phases.", "r²SCAN can give a metal moments that are too large, or that the real one lacks, and can choose the wrong order."], "caution": "The crystal's structure or ground state is in some doubt; see the notes after the results.", "values": {"log_moment_slope_with_log_volume": 1.34, "hydrostatic_bulk_modulus_GPa": 105}, "structure": {"cell": {"a": 3.897, "c": 8.471}, "sites": [["Zr", "1a", 0, 0, 0], ["Cr", "1d", 0.5, 0.5, 0.5], ["Al", "1b", 0, 0, 0.5], ["Al", "1c", 0.5, 0.5, 0], ["Al", "4i", 0, 0.5, 0.2634]], "relaxed_in": "r²SCAN", "starting_structure": "a guess, made by putting other elements into a structure that a learned potential had relaxed, and scaling its cell"}, "ground_state": {"method": "r²SCAN", "program": "dft", "energy_above_hull_meV_per_atom": 29, "magnetic_order": "ferromagnetic", "kind_of_order_is_decided_in_this_method": false}, "notes_on_the_results": {"notes": ["With 2% less and more volume (steps of 0.02 in ln V), and the shape and atoms relaxed, in the same magnetic order, the pressure changes by +2.19 and −2.01 GPa, which is a bulk modulus of 105 GPa. Each 1% of volume changes a by 0.33% and c by 0.33%.", "The integral of the spin density's size, which is 0.47 μB per atom, changes by −2.72% when squeezed and by +2.64% when stretched, so d ln m/d ln V is 1.34. The net moment changes by −0.060 and +0.059 μB per formula unit.", "The remaining notes are on the crystal's structure and ground state.", "The magnetic order is undecided, since the lowest states are too close to rank with confidence."]}, "run_times": {"this_property": ["r²SCAN relaxation in a fixed cell, 5 runs (8 atoms, 648 k-points, spin-polarised): from 8 s (1 step) to 12 s (3 steps) on 16 vCPUs (AMD EPYC), summing to 49 s."]}}